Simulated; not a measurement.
{"formula": "K2Ir(NH3)Cl5", "space_group": "Pnma", "property": "electric field gradients and quadrupole couplings", "method": {"name": "r²SCAN", "program": "dft", "known_error": "These runs use's own PAW data, which differ from the ground state's."}, "notes": ["The gradients are for atoms at rest. Vzz is the tensor's principal value of largest size. A coupling is the size of eQVzz/h, for the isotope's tabulated quadrupole moment Q (Stone, IAEA, INDC(NDS)-0833, 2021). A site's number counts its element's sites in the structure's order.", "Spin–orbit coupling is left out, which can move the gradients at and beside Ir. In our tests it moved some heavy elements' by next to nothing, and Bi's in Bi₂Se₃ by over half.", "Our tests had no ²H, and no ¹⁴N in a molecule. Where water or a CH₃, NH₃ or NH₄ group turns, a measured coupling is an average, and can be far smaller.", "The remaining notes are on the crystal's structure and ground state.", "In our tests on compounds of Rh, Ir, Pd, Pt or Au with oxygen or a halogen, the gap in r²SCAN was typically 30 to 50% narrower than HSE06's, which may itself be too wide.", "With spin–orbit coupling a gap in r²SCAN is usually too narrow, so it needn't be nearer the real one than the gap without."], "caution": "The crystal's structure or ground state is in some doubt; see the notes after the results.", "structure": {"cell": {"a": 13.567, "b": 9.783, "c": 7.27}, "sites": [["K", "8d", 0.1563, -0.0016, 0.119], ["Ir", "4c", 0.3889, 0.25, 0.1923], ["N", "4c", 0.0098, 0.25, 0.4753], ["H", "4c", 0.0745, 0.25, 0.4037], ["H", "8d", 0.0121, 0.1656, 0.5576], ["Cl", "4c", 0.2458, 0.25, 0.3847], ["Cl", "4c", 0.2906, 0.25, 0.9235], ["Cl", "4c", 0.4932, 0.25, 0.4542], ["Cl", "8d", 0.1089, 0.5092, 0.6919]], "relaxed_in": "r²SCAN", "starting_structure": "a calculated one from the Materials Project"}, "values": {"sites": {"K": {"Vzz_1e21_V_per_m2": 0.88, "asymmetry": 0.5, "isotope": "39K", "quadrupole_coupling_size_MHz": 1.28, "highest_NQR_line_MHz": 0.664}, "Ir": {"Vzz_1e21_V_per_m2": -12.8, "asymmetry": 0.09, "Vzz_axis": "towards a neighbouring N", "isotope": "191Ir", "quadrupole_coupling_size_MHz": 252, "highest_NQR_line_MHz": 126}, "N": {"Vzz_1e21_V_per_m2": -2.07, "asymmetry": 0.08, "isotope": "14N", "quadrupole_coupling_size_MHz": 1.03, "highest_NQR_line_MHz": 0.79}, "H1": {"Vzz_1e21_V_per_m2": 3.14, "asymmetry": 0.05, "isotope": "2H", "quadrupole_coupling_size_MHz": 0.217, "highest_NQR_line_MHz": 0.166}, "H2": {"Vzz_1e21_V_per_m2": 3.17, "asymmetry": 0.04, "isotope": "2H", "quadrupole_coupling_size_MHz": 0.219, "highest_NQR_line_MHz": 0.166}, "Cl1": {"Vzz_1e21_V_per_m2": 15.0, "asymmetry": 0.01, "isotope": "35Cl", "quadrupole_coupling_size_MHz": 29.6, "highest_NQR_line_MHz": 14.8}, "Cl2": {"Vzz_1e21_V_per_m2": 18.5, "asymmetry": 0.0, "isotope": "35Cl", "quadrupole_coupling_size_MHz": 36.6, "highest_NQR_line_MHz": 18.3}, "Cl3": {"Vzz_1e21_V_per_m2": 17.9, "asymmetry": 0.05, "isotope": "35Cl", "quadrupole_coupling_size_MHz": 35.3, "highest_NQR_line_MHz": 17.7}, "Cl4": {"Vzz_1e21_V_per_m2": 18.3, "asymmetry": 0.09, "isotope": "35Cl", "quadrupole_coupling_size_MHz": 36.1, "highest_NQR_line_MHz": 18.1}}}, "ground_state": {"method": "r²SCAN", "program": "dft", "energy_above_hull_meV_per_atom": 0, "magnetic_order": "none"}, "notes_on_the_results": {"notes": ["Among the atoms of Ir, Vzz lies along 2 different directions.", "By Löwdin's projections in the DFT code, Ir's d orbitals hold 7.63 electrons, and dxy + dx²−y² − (dxz + dyz)/2 − dz² is +0.02, with z along the axis of Vzz. These counts move charge from anions to cations, so they compare only between sites with like neighbours, and to about 0.03 electron. A positive imbalance makes Vzz more positive, but uneven p orbitals, which aren't counted, often outweigh it.", "The gradient at Ir is less sure than the known error says.", "The remaining notes are on the crystal's structure and ground state.", "The ground state's band edges weren't searched for again with spin–orbit coupling, so its gap with that may be too wide."]}, "run_times": {"this_property": ["r²SCAN single point with electric field gradients (48 atoms, 54 k-points): 2.4 min on 4 vCPUs (Intel Xeon).", "r²SCAN single point (48 atoms, 54 k-points): 33 s on 16 vCPUs (AMD EPYC).", "Together these used 18 vCPU-minutes."]}}